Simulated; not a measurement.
{"material": "amorphous SiO₂/largely crystalline HfO₂ with an oxide layer of 75% Y and 25% Tl", "family": "dipole layers between amorphous silica and largely crystalline hafnia", "design": {"dopant": "Tl", "codopant": "Y", "share": 75}, "added_cations_1e14_per_cm2": {"Tl": 1.81, "Y": 5.44}, "method": "Learned potentials made this structure. NEP89 quenched the two films, and PET-MAD relaxed them, and then, with every mass set to 25 u, melted the middle of the stack at 5000 K, held it at 3200 K for 4.5 ps, cooled it to 1400 K in 9 ps and then to 100 K, and relaxed it. r²SCAN at 500 eV (PAW, Γ point, dipole correction) then relaxed it for up to 12 steps, towards 0.12 eV/Å. Atoms tagged 0 stayed where the potentials put them, and those tagged 2 moved as one body. The undoped stacks' and crystalline oxides' values were calculated beforehand in the DFT code, with the same PAW files. A threshold shift is the vacuum step of a blank, which is the same stack with a layer of HfO₂, less this stack's.", "check_against_measurements": "This method missed its check: for six elements, differences between mean shifts were 0.32 V off, where 0.25 was allowed and predicting no change gives 0.44. That supports a large change's direction, and not its size. The other quantities are unchecked. No measured shift was compared for Tl. Measured with Y alone, in other stacks: −0.14 V for 0.1 nm of its oxide, and −0.22 V for 0.7 nm (Zheng et al., IEEE Transactions on Electron Devices, 2022).", "limits": "There is no silicon channel, gate metal or fixed charge, and the layer was put at the interface by hand. The potentials have no explicit long-range electrostatics. PET-MAD's energies favour large dipoles more than r²SCAN's do, so it probably exaggerates differences between layers. The slab's free faces can set its gap. The melt's height is fixed by an assumed volume for each oxide, which the added thickness mostly repeats.", "note": "This is one small glass. Its step scatters from glass to glass by 0.6 to 1.2 V, depending on the layer, so only the mean of many is a prediction. A state's shares are as the DFT code divides it among the atoms, and another division would give other shares.", "zero_of_the_shifts": "The blank only adds HfO₂ to HfO₂, which should shift nothing, yet its vacuum step lies 0.26 ± 0.05 V from that of the stack with no layer, for an unknown cause. So the zero of these shifts is unsure by about that much, and those from the blank were mostly more negative than the measured ones.", "threshold_shift_of_all_cells_V": {"mean": -0.614, "standard_error": 0.071, "cells": 126, "mean_from_the_stack_with_no_layer": -0.345}, "r2SCAN": {"vacuum_step_hafnia_less_silica_eV": -0.859, "slab_gap_eV": 4.141, "highest_filled_state_shares": {"Si": 0.0, "O": 0.92, "Hf": 0.05, "Y": 0.0, "Tl": 0.03}, "lowest_empty_state_shares": {"Si": 0.01, "O": 0.41, "Hf": 0.29, "Y": 0.07, "Tl": 0.22}, "threshold_shift_V": -1.006, "largest_force_left_eV_per_angstrom": 0.077, "dopants": {"Tl": {"effective_coordination_number": 5.5, "oxygen_bond_angstrom": 2.809, "share_of_its_oxygens_on_Si": 0.57, "share_of_its_oxygens_on_Hf": 0.5}, "Y": {"effective_coordination_number": 4.82, "oxygen_bond_angstrom": 2.243, "share_of_its_oxygens_on_Si": 0.5, "share_of_its_oxygens_on_Hf": 0.59}}, "Si_O_Si_bridges": 40, "oxygens_on_one_Si": 16, "O_O_bonds": 0}, "structure_from_the_learned_potentials": {"cell_angstrom": [10.5, 10.5, 29.0], "elements": "Si O O O O Si O Si O O O O O O O O Si O O O O Si Si O Si Si Si Si O O O O O O O O O Si O O O Si Si O O O Si O Si Si Si Si O O Si O O O O O O O Si Si O O Si Si O Si O O O O O O O Hf O O O O O O Hf Hf Hf Hf Hf Hf Hf O O Hf Hf Hf Hf Hf Hf Hf Hf Hf Hf O O O O O Hf O O O Hf O O Hf O O O O O O O O O O O O O Hf O O Hf O O O O O Hf O O O O O O Y O Y O Y O O Y Tl O Tl O O Y O Y O", "tags": "000001100110010111111111100010001000000110111110011101001001010011111110221112121112121112222121111112212212211121221112221222122211222211122112111111111111111111", "positions_angstrom": [[9.438, 1.567, 7.238], [3.667, 6.087, 7.397], [10.252, 8.343, 5.617], [7.912, 2.169, 7.391], [0.241, 3.894, 8.519], [1.379, 2.096, 12.334], [5.028, 3.662, 13.877], [0.986, 3.529, 7.145], [6.335, 0.138, 7.152], [8.155, 7.432, 10.466], [6.311, 9.864, 12.572], [3.45, 8.221, 8.92], [4.907, 9.695, 5.26], [0.234, 1.713, 11.216], [9.073, 8.654, 8.117], [10.326, 7.616, 15.508], [10.425, 6.454, 14.324], [6.482, 1.478, 13.959], [1.635, 5.692, 9.693], [3.232, 2.251, 9.856], [2.495, 0.919, 11.993], [5.095, 6.624, 11.148], [6.451, 10.339, 14.132], [0.76, 1.922, 13.799], [0.14, 5.249, 9.449], [6.342, 1.71, 7.507], [2.511, 9.424, 8.33], [1.383, 8.343, 5.821], [4.905, 8.198, 11.306], [2.467, 2.821, 7.268], [5.47, 8.047, 7.201], [5.261, 2.635, 6.691], [7.395, 4.589, 9.908], [9.355, 0.16, 6.457], [1.267, 4.969, 6.471], [10.402, 2.577, 6.382], [9.43, 6.233, 8.857], [3.481, 10.419, 5.672], [10.253, 1.352, 8.632], [2.142, 10.308, 9.621], [5.139, 6.347, 9.487], [2.72, 5.62, 6.151], [6.384, 2.912, 13.241], [9.748, 5.062, 10.87], [6.105, 2.287, 9.054], [3.868, 5.757, 11.756], [3.151, 0.807, 10.496], [7.583, 8.795, 5.872], [6.082, 9.27, 6.337], [7.056, 2.981, 10.193], [4.23, 2.847, 15.066], [8.387, 8.863, 9.648], [2.229, 6.995, 5.387], [7.83, 9.804, 14.737], [9.071, 9.065, 6.528], [2.196, 9.582, 5.102], [3.665, 1.492, 14.459], [1.453, 8.596, 7.427], [3.56, 4.339, 5.484], [6.865, 9.481, 9.9], [3.37, 10.364, 7.312], [9.344, 10.027, 10.333], [4.518, 7.212, 8.209], [3.714, 2.834, 6.171], [8.355, 2.04, 10.351], [7.549, 3.908, 13.728], [5.721, 9.577, 11.094], [8.479, 5.835, 10.13], [1.066, 6.855, 13.252], [9.688, 1.142, 10.153], [6.23, 2.903, 11.614], [3.457, 1.497, 5.241], [0.309, 9.834, 21.872], [3.814, 2.06, 22.08], [8.942, 6.462, 13.685], [6.972, 1.144, 18.775], [5.091, 2.541, 16.41], [7.312, 0.587, 23.46], [5.511, 9.102, 20.025], [7.308, 9.833, 21.873], [5.572, 3.55, 20.187], [5.999, 6.135, 19.897], [2.292, 5.874, 20.056], [5.56, 6.994, 23.891], [7.541, 4.891, 19.872], [3.812, 0.586, 23.459], [8.924, 2.23, 18.508], [7.419, 9.772, 19.606], [3.379, 0.153, 15.882], [2.06, 8.425, 22.356], [9.061, 3.178, 22.376], [9.059, 4.552, 23.845], [2.062, 1.737, 23.896], [7.137, 5.846, 13.783], [5.561, 8.424, 22.356], [0.263, 9.544, 19.735], [2.245, 2.168, 18.718], [5.583, 2.545, 18.386], [2.994, 5.257, 16.947], [4.188, 5.281, 19.864], [3.625, 9.8, 19.622], [7.31, 5.844, 23.47], [3.81, 5.844, 23.47], [6.286, 6.632, 15.347], [9.06, 6.993, 23.891], [5.559, 9.798, 23.823], [9.39, 1.511, 16.633], [2.058, 4.552, 23.845], [5.562, 3.176, 22.377], [3.626, 9.279, 17.577], [0.358, 3.215, 18.207], [1.75, 0.472, 19.551], [0.31, 5.843, 23.469], [1.881, 3.296, 20.313], [3.809, 4.584, 21.891], [0.312, 0.587, 23.459], [3.04, 6.591, 15.492], [4.13, 1.209, 18.971], [5.261, 9.824, 15.207], [0.31, 4.585, 21.889], [5.56, 4.552, 23.844], [7.311, 4.586, 21.89], [2.088, 8.589, 20.194], [0.311, 2.062, 22.08], [9.064, 9.797, 23.824], [2.059, 6.993, 23.889], [0.145, 8.999, 17.842], [3.811, 7.308, 22.074], [0.31, 7.307, 22.072], [9.061, 8.423, 22.356], [9.3, 5.787, 19.516], [8.987, 3.284, 20.27], [2.063, 3.176, 22.376], [9.062, 1.736, 23.898], [7.31, 7.307, 22.073], [7.313, 2.062, 22.082], [9.298, 0.452, 19.33], [3.691, 3.82, 18.365], [0.644, 4.886, 19.682], [5.564, 1.736, 23.898], [2.062, 9.799, 23.824], [4.247, 6.404, 17.972], [8.985, 8.608, 20.259], [3.806, 9.832, 21.871], [2.958, 3.855, 15.389], [0.529, 2.784, 15.694], [1.257, 5.782, 17.665], [9.056, 9.791, 16.446], [0.406, 4.975, 14.891], [5.512, 7.978, 16.805], [4.634, 0.156, 10.614], [6.391, 6.146, 11.986], [1.664, 7.984, 16.699], [8.888, 6.088, 17.034], [2.036, 3.595, 12.141], [0.636, 9.407, 12.972], [2.135, 1.561, 16.781], [7.377, 8.952, 17.739], [2.553, 5.369, 13.574], [7.384, 3.687, 18.185], [3.1, 4.285, 10.266], [2.006, 9.546, 15.231]]}, "structure_after_r2SCAN": {"cell_angstrom": [10.5, 10.5, 29.0], "elements": "Si O O O O Si O Si O O O O O O O O Si O O O O Si Si O Si Si Si Si O O O O O O O O O Si O O O Si Si O O O Si O Si Si Si Si O O Si O O O O O O O Si Si O O Si Si O Si O O O O O O O Hf O O O O O O Hf Hf Hf Hf Hf Hf Hf O O Hf Hf Hf Hf Hf Hf Hf Hf Hf Hf O O O O O Hf O O O Hf O O Hf O O O O O O O O O O O O O Hf O O Hf O O O O O Hf O O O O O O Y O Y O Y O O Y Tl O Tl O O Y O Y O", "tags": "000001100110010111111111100010001000000110111110011101001001010011111110221112121112121112222121111112212212211121221112221222122211222211122112111111111111111111", "positions_angstrom": [[9.438, 1.567, 7.238], [3.667, 6.087, 7.397], [10.252, 8.343, 5.617], [7.912, 2.169, 7.391], [0.241, 3.894, 8.519], [1.454, 2.12, 12.234], [5.314, 3.807, 13.788], [0.986, 3.529, 7.145], [6.335, 0.138, 7.152], [8.181, 7.451, 10.471], [6.423, 9.978, 12.395], [3.45, 8.221, 8.92], [4.907, 9.695, 5.26], [0.266, 1.707, 11.182], [9.073, 8.654, 8.117], [10.55, 7.752, 15.263], [10.524, 6.558, 14.107], [6.75, 1.541, 13.851], [1.642, 5.708, 9.641], [3.29, 2.254, 9.733], [2.58, 0.962, 11.899], [5.173, 6.629, 11.093], [6.686, 10.404, 13.946], [0.903, 1.943, 13.714], [0.141, 5.257, 9.442], [6.342, 1.71, 7.507], [2.511, 9.424, 8.33], [1.383, 8.343, 5.821], [4.984, 8.201, 11.291], [2.467, 2.821, 7.268], [5.47, 8.047, 7.201], [5.261, 2.635, 6.691], [7.425, 4.606, 9.833], [9.355, 0.16, 6.457], [1.267, 4.969, 6.471], [10.402, 2.577, 6.382], [9.43, 6.233, 8.857], [3.481, 10.419, 5.672], [10.253, 1.352, 8.632], [2.129, 10.324, 9.6], [5.219, 6.374, 9.437], [2.72, 5.62, 6.151], [6.627, 2.977, 13.156], [9.758, 5.072, 10.868], [6.118, 2.296, 9.042], [3.934, 5.744, 11.624], [3.197, 0.827, 10.4], [7.583, 8.795, 5.872], [6.082, 9.27, 6.337], [7.104, 3.006, 10.137], [4.431, 2.941, 14.867], [8.403, 8.866, 9.631], [2.229, 6.995, 5.387], [8.075, 9.825, 14.464], [9.071, 9.065, 6.528], [2.196, 9.582, 5.102], [3.936, 1.596, 14.184], [1.453, 8.596, 7.427], [3.56, 4.339, 5.484], [6.871, 9.461, 9.776], [3.37, 10.364, 7.312], [9.337, 10.034, 10.336], [4.518, 7.212, 8.209], [3.714, 2.834, 6.171], [8.386, 2.056, 10.314], [7.826, 3.95, 13.598], [5.761, 9.59, 10.986], [8.488, 5.85, 10.135], [1.121, 6.901, 12.972], [9.7, 1.138, 10.146], [6.318, 2.948, 11.562], [3.457, 1.497, 5.241], [0.681, 9.946, 21.564], [4.186, 2.173, 21.772], [9.0, 6.587, 13.575], [7.32, 1.237, 18.476], [5.311, 2.615, 16.186], [7.684, 0.7, 23.153], [5.868, 9.211, 19.67], [7.68, 9.946, 21.566], [5.931, 3.67, 19.895], [6.348, 6.249, 19.513], [2.611, 5.981, 19.778], [5.932, 7.107, 23.584], [7.888, 5.001, 19.567], [4.184, 0.699, 23.152], [9.243, 2.307, 18.254], [7.802, 9.88, 19.318], [3.618, 0.222, 15.584], [2.432, 8.538, 22.049], [9.433, 3.291, 22.068], [9.431, 4.665, 23.538], [2.434, 1.85, 23.588], [7.244, 5.849, 13.714], [5.933, 8.537, 22.048], [0.622, 9.676, 19.446], [2.611, 2.273, 18.43], [5.934, 2.655, 18.11], [3.303, 5.38, 16.683], [4.509, 5.404, 19.575], [3.966, 9.931, 19.337], [7.682, 5.957, 23.163], [4.182, 5.957, 23.162], [6.46, 6.644, 15.3], [9.432, 7.106, 23.584], [5.931, 9.911, 23.515], [9.686, 1.572, 16.402], [2.43, 4.665, 23.537], [5.934, 3.289, 22.069], [3.9, 9.413, 17.297], [0.693, 3.3, 17.935], [2.114, 0.601, 19.289], [0.682, 5.956, 23.162], [2.252, 3.41, 20.01], [4.18, 4.697, 21.583], [0.683, 0.7, 23.152], [3.226, 6.638, 15.173], [4.489, 1.337, 18.724], [5.521, 9.892, 15.023], [0.681, 4.698, 21.582], [5.932, 4.665, 23.537], [7.683, 4.699, 21.582], [2.44, 8.709, 19.892], [0.683, 2.175, 21.773], [9.435, 9.91, 23.516], [2.431, 7.106, 23.582], [0.493, 9.177, 17.545], [4.183, 7.421, 21.767], [0.682, 7.42, 21.765], [9.433, 8.536, 22.049], [9.64, 5.911, 19.266], [9.356, 3.416, 19.972], [2.434, 3.289, 22.068], [9.434, 1.849, 23.59], [7.682, 7.42, 21.766], [7.684, 2.175, 21.774], [9.637, 0.586, 19.161], [4.054, 3.961, 18.08], [0.968, 4.982, 19.388], [5.935, 1.85, 23.591], [2.434, 9.912, 23.517], [4.461, 6.599, 17.722], [9.363, 8.706, 19.953], [4.178, 9.945, 21.564], [3.132, 3.916, 15.171], [0.756, 2.93, 15.542], [1.557, 5.857, 17.384], [9.411, 9.865, 16.09], [0.517, 5.087, 14.675], [5.827, 8.13, 16.701], [4.65, 0.123, 10.473], [6.463, 6.13, 11.924], [1.948, 8.061, 16.429], [9.063, 6.347, 16.85], [2.083, 3.614, 11.977], [0.797, 9.415, 12.71], [2.422, 1.622, 16.519], [7.782, 9.051, 17.461], [2.585, 5.416, 13.379], [7.733, 3.778, 17.884], [3.142, 4.296, 10.122], [2.28, 9.584, 14.923]]}, "run_times": ["melt and quench of 2 cells with the learned potential PET-MAD, 64 runs (162 atoms): 1,993 to 5,493 s each on 4 vCPUs (AMD EPYC, Intel Xeon).", "r²SCAN relaxation, 126 runs (162 atoms): 98 to 1,571 s each on 16 vCPUs (AMD EPYC, Intel Xeon).", "HSE06 single point, 3 runs (162 atoms): 834 to 1,563 s each on 16 vCPUs (Intel Xeon)."]}